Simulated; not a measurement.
{"formula": "AuIn2S", "space_group": "R-3m", "property": "orbital make-up of the electronic states", "method": {"name": "r²SCAN, with Löwdin's projections of the states", "program": "our DFT code", "known_error": "In our tests on 61 crystals, our DFT code and VASP agreed within 0.05 eV on a centre and 1 point on a share nine times in ten, but another choice of orbitals often changes a share by 10 to 60% of itself, and typically moves a centre by 0.1 eV, or by 0.3 for an early metal's d and 0.7 for a metal's p."}, "notes": ["Our DFT code projects the states on free atoms' orbitals, made orthogonal by Löwdin's method, and our own script averages over energy, so counts and shares are approximate.", "A shell's centre is the mean energy of the middle 80% of its filled states, over all its element's atoms, and its marks are the means around their 10% and 90% points. Its count includes its share of the bonds, so a formally empty shell has one too.", "Energies are from the Fermi level, and states are counted down to −12 eV, or −17 for In 5s, In 5p and S 3p. A shell may have gaps between its marks, so its centre is a mean and needn't be a level. Weight in a distant band can pull a mark far out, and the centre too.", "Densities of states are of both spins, and are converged to about 5%, except beside narrow peaks and in dips. Those at the Fermi level are averaged over about 0.1 eV, so beside a steep edge they take in its tail.", "The rest of the states lies in shells that aren't named, such as most elements' outer s, or in no orbital, as between the atoms. Most metals' empty p shells aren't projected on, so their neighbours' counts and shares take in part of that weight.", "These states are calculated without spin–orbit coupling, which would split Au 5d and In 5p."], "structure": {"cell": {"a": 3.756, "c": 21.487}, "sites": [["Au", "3a", 0, 0, 0], ["In", "6c", 0, 0, 0.2491], ["S", "3b", 0, 0, 0.5]], "relaxed_in": "r²SCAN", "starting_structure": "a calculated one from the Alexandria database"}, "values": {"filled_shells": {"Au 5d": {"electrons_per_atom": 9.6, "centre_eV": -4.72, "lower_mark_eV": -5.8, "upper_mark_eV": -3.7}, "In 5s": {"electrons_per_atom": 1.3, "centre_eV": -5.0, "lower_mark_eV": -8.3, "upper_mark_eV": -0.9}, "In 5p": {"electrons_per_atom": 1.6, "centre_eV": null, "lower_mark_eV": null, "upper_mark_eV": -0.8}, "S 3p": {"electrons_per_atom": 4.6, "centre_eV": -3.87, "lower_mark_eV": -6.7, "upper_mark_eV": -1.8}}, "states_at_the_fermi_level_per_eV_per_atom": 0.28, "mean_states_per_eV_per_atom_in_ranges_from_the_fermi_level": {"−1.5 to 0 eV": 0.3, "−0.3 to 0 eV": 0.27, "0 to 0.3 eV": 0.26, "0 to 1.5 eV": 0.28}, "shares_at_the_fermi_level_percent": {"In 5p": 35, "In 5s": 28, "S 3p": 15, "Au 5d": 5, "the rest": 17}, "states_at_the_fermi_level_per_eV_per_atom_of_its_element": {"Au 5d": 0.06, "In 5s": 0.15, "In 5p": 0.2, "S 3p": 0.17}}, "ground_state": {"method": "r²SCAN", "program": "our DFT code", "energy_above_hull_meV_per_atom": 63, "magnetic_order": "none"}, "notes_on_the_results": {"notes": ["Part of In 5p lies far down, among the s bands, which pull its lower mark down to −11.6 eV, and can pull its centre too, which comes out at −4.53 eV, so neither is given as a value.", "Within 1.5 eV of the Fermi level the density of states, per eV and atom and averaged over about 0.1 eV, is highest (0.42) at −1.15 eV. Within 1.5 eV of the Fermi level it is lowest (0.22) at −0.50 eV."]}, "run_times": {"this_property": ["Our DFT code, r²SCAN single point with density of states (4 atoms, 11×11×11 k-mesh, 20×20×20 k-mesh for the density of states): 13 s on 16 vCPUs (AMD EPYC)."]}}